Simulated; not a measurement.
{"formula": "TiCoPdGa", "space_group": "F-43m", "property": "optical response and colour of a metal", "method": {"name": "r²SCAN", "program": "dft", "known_error": "In our tests on 21 metals, its reflectance near 633 nm missed the measured one by 4 percentage points in the median, but by 19 to 28 in copper, TiN and AuAl₂, and in an earlier test by 38 in VN."}, "notes": ["The spectrum is that of independent particles, without local fields or spin–orbit coupling. The free electrons' damping isn't calculated, but taken as 0.1 eV. The transitions between bands are smeared by 0.1 eV, and their lifetimes, which would smooth peaks and dips, are left out.", "A reflectance is a flat surface's at normal incidence, and the colour is that of its mirror reflection in daylight. They and ε are means over polarisations. The film is free-standing and has that mean ε, and the sunlight is AM1.5G. The sphere is far smaller than the wavelength, and a value for a range is a mean over photon energy. The dip is the lowest clear local minimum from 390 to 750 nm, and its place is only rough.", "These are the figures of the magnetic order that is given, and can change much with that order. The plasma energy and colour can be far off if the moments are false. Its magnetic order, with its orbitals, has less symmetry than the structure, and so adds to any difference between polarisations. Domains, or warmth, would average that part out.", "The lowest plasmon is taken as the first energy at which ε₁ rises through zero with an ε₂ under 2, or under 5 if that zero is sharp. The strongest peak of energy loss can lie far higher. Over 8 eV ε₁ often grazes zero, so the plasmon can be many eV wide, and another zero could have counted. Its energy hasn't been tested against measurement.", "The remaining notes are on the crystal's structure and ground state.", "r²SCAN puts the magnetic metals Cr, Fe and Co too low in energy beside many of their compounds, so one that has been made can seem unstable, most of all where that element is among its competing phases."], "caution": "The crystal's structure or ground state is in some doubt; see the notes after the results.", "structure": {"cell": {"a": 6.053}, "sites": [["Ti", "4a", 0, 0, 0], ["Co", "4c", 0.25, 0.25, 0.25], ["Pd", "4d", 0.75, 0.75, 0.75], ["Ga", "4b", 0.5, 0.5, 0.5]], "relaxed_in": "r²SCAN", "starting_structure": "a calculated one from the Alexandria database"}, "values": {"unscreened_plasma_energy_of_free_electrons_eV": 3.1, "lowest_plasmon_eV": 14.81, "interband_onset_eV": null, "reflectance_percent": {"450 nm": 47, "550 nm": 50, "633 nm": 48, "650 nm": 47}, "permittivity_at_633_nm": {"ε1": 13, "ε2": 18}, "dip_in_reflectance": {"wavelength_nm": 700, "reflectance_percent": 45}, "interband_ε2": {"0.5 eV": 8.5, "0.75 eV": 31, "1 eV": 32, "1.25 eV": 21, "1.5 eV": 20, "2 eV": 19, "3 eV": 19, "5 eV": 12}, "colour_CIELAB": {"L*": 76, "a*": -1, "b*": 2, "C*": 2}, "sunlight_absorbed_by_an_opaque_piece_percent": 50, "daylight_through_a_10_nm_film_percent": 21, "width_of_hyperbolic_range_eV": null, "absorption_of_a_small_sphere_in_water_um2_per_um3": {"400 to 700 nm": 10, "700 to 1350 nm": 5.0}, "mean_interband_ε2_from_800_to_2500_nm": 24}, "ground_state": {"method": "r²SCAN", "program": "dft", "energy_above_hull_meV_per_atom": 37, "magnetic_order": "antiferromagnetic"}, "notes_on_the_results": {"notes": ["The mean ε₁ first rises through zero at 0.50 eV, but with an ε₂ of 16 that is too damped to count as a plasmon. The lowest zero that is sharp, or has little loss, is the plasmon at 14.81 eV.", "Up to 8 eV, the mean ε₂ of the transitions between bands has local peaks of 40 at 0.9 eV and 21 at 2.2 eV. It is already over 1 at 0.3 eV, the lowest energy that is looked at, so no onset is given. A clear window, in which it stays under 1 just above the plasmon, is looked for only where the plasmon lies under 5 eV.", "At 633 nm, depending on the polarisation, the reflectance runs from 46 to 49%, a contrast of 3 points.", "The absorption of a small sphere of it in water has no strong, clear peak between 0.5 and 5 eV, but rises to 43 μm² per μm³ by 5 eV. The sphere's plasmon needs ε₁ near −3.5 and a small ε₂.", "From 3.85 eV to 3.95 eV, ε₁ is negative for one polarisation and positive for another, and that is the widest of several such stretches. But to count as hyperbolic it has to be larger in size than ε₂ in both, and no such range is 0.05 eV wide. Within that stretch it comes nearest at 3.92 eV, where ε is −0.25 + 15i along a and 0.23 + 16i along c.", "The order of its spins splits polarisations that the structure makes alike, so its contrast between polarisations and any hyperbolic range may owe something to that order, and aren't given as values.", "The remaining notes are on the crystal's structure and ground state.", "The crystal's relaxation moved far from the starting structure.", "The crystal's relaxation began in space group I-4m2 with 4 atoms in the primitive cell, and ended within 0.03 Å of the higher symmetry of space group F-43m.", "Only some starts reach its moments, and DFT often gives such a metal moments that the real one lacks, so this one's may not be real.", "In its magnetic order, a distortion strains the crystal by up to 0.3%, which is averaged out in the structure that is given."]}, "run_times": {"this_property": ["r²SCAN single point with independent-particle optics (8 atoms, 768 k-points, 384-point k-mesh for the optics, 127 bands, k·p interpolation between the k-points, spin-polarised): 2.5 min on 4 vCPUs (AMD EPYC)."]}}